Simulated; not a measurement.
{"formula": "GdOs2CP", "space_group": "Cmcm", "property": "altermagnetism and spin splitting", "method": {"name": "r²SCAN", "program": "dft", "known_error": "Its classing of a given order agreed with a second analysis for all 137 antiferromagnets in our tests, so it is as sure as the calculated order and structure."}, "notes": ["In the calculated order, spins are opposed in all of the Gd–Gd pairs at 3.65 Å and in none at 3.84 Å. The real crystal's pattern can be another.", "The values leave out spin–orbit coupling.", "The remaining notes are on the crystal's structure and ground state.", "r²SCAN can choose the wrong magnetic order in a metal."], "values": {"is_altermagnet": false, "largest_spin_moment_within_a_sphere_μB": 6.97}, "structure": {"cell": {"a": 3.844, "b": 11.034, "c": 7.037}, "sites": [["Gd", "4c", 0, 0.4552, 0.25], ["Os", "8f", 0, 0.1667, 0.0532], ["C", "4a", 0, 0, 0], ["P", "4c", 0, 0.7303, 0.25]], "relaxed_in": "r²SCAN", "starting_structure": "a calculated one from the Open Quantum Materials Database"}, "ground_state": {"method": "r²SCAN", "program": "dft", "energy_above_hull_meV_per_atom": 152, "magnetic_order": "antiferromagnetic"}, "notes_on_the_results": {"notes": ["It isn't an altermagnet, since an inversion takes one spin's atoms to the other's, which makes the two spins' bands the same at every k-point. None of the orders that were searched is one."]}}